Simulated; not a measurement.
{"material": "amorphous SiO₂/largely crystalline HfO₂ with an oxide layer of 75% Na and 25% Sn", "family": "dipole layers between amorphous silica and largely crystalline hafnia", "design": {"dopant": "Sn", "codopant": "Na", "share": 75}, "added_cations_1e14_per_cm2": {"Na": 5.44, "Sn": 1.81}, "method": "Learned potentials made this structure. NEP89 quenched the two films, and PET-MAD relaxed them, and then, with every mass set to 25 u, melted the middle of the stack at 5000 K, held it at 3200 K for 4.5 ps, cooled it to 1400 K in 9 ps and then to 100 K, and relaxed it. r²SCAN at 500 eV (PAW, Γ point, dipole correction) then relaxed it for up to 12 steps, towards 0.12 eV/Å. Atoms tagged 0 stayed where the potentials put them, and those tagged 2 moved as one body. The undoped stacks' and crystalline oxides' values were calculated beforehand in the DFT code, with the same PAW files. A threshold shift is the vacuum step of a blank, which is the same stack with a layer of HfO₂, less this stack's.", "check_against_measurements": "This method missed its check: for six elements, differences between mean shifts were 0.32 V off, where 0.25 was allowed and predicting no change gives 0.44. That supports a large change's direction, and not its size. The other quantities are unchecked. No measured shift was compared for Na. No measured shift was compared for Sn.", "limits": "There is no silicon channel, gate metal or fixed charge, and the layer was put at the interface by hand. The potentials have no explicit long-range electrostatics. PET-MAD's energies favour large dipoles more than r²SCAN's do, so it probably exaggerates differences between layers. The slab's free faces can set its gap. The melt's height is fixed by an assumed volume for each oxide, which the added thickness mostly repeats.", "note": "This is one small glass. Its step scatters from glass to glass by 0.6 to 1.2 V, depending on the layer, so only the mean of many is a prediction. A state's shares are as the DFT code divides it among the atoms, and another division would give other shares.", "zero_of_the_shifts": "The blank only adds HfO₂ to HfO₂, which should shift nothing, yet its vacuum step lies 0.26 ± 0.05 V from that of the stack with no layer, for an unknown cause. So the zero of these shifts is unsure by about that much, and those from the blank were mostly more negative than the measured ones.", "threshold_shift_of_all_cells_V": {"mean": -1.238, "standard_error": 0.077, "cells": 121, "mean_from_the_stack_with_no_layer": -0.966}, "r2SCAN": {"vacuum_step_hafnia_less_silica_eV": -1.166, "slab_gap_eV": 3.333, "highest_filled_state_shares": {"O": 0.94, "Si": 0.05, "Hf": 0.0, "Sn": 0.0, "Na": 0.02}, "lowest_empty_state_shares": {"O": 0.53, "Si": 0.03, "Hf": 0.13, "Sn": 0.28, "Na": 0.03}, "threshold_shift_V": -0.46, "largest_force_left_eV_per_angstrom": 0.07, "dopants": {"Na": {"effective_coordination_number": 4.29, "oxygen_bond_angstrom": 2.408, "share_of_its_oxygens_on_Si": 0.56, "share_of_its_oxygens_on_Hf": 0.56}, "Sn": {"effective_coordination_number": 4.38, "oxygen_bond_angstrom": 2.0, "share_of_its_oxygens_on_Si": 0.33, "share_of_its_oxygens_on_Hf": 0.67}}, "Si_O_Si_bridges": 42, "oxygens_on_one_Si": 12, "O_O_bonds": 0}, "structure_from_the_learned_potentials": {"cell_angstrom": [10.5, 10.5, 28.0], "elements": "O Si O O O O O O O O O O O Si Si Si O O Si Si O O O O Si Si O Si Si O Si O Si O O O O Si O Si Si O O O Si O O O O O Si O O O O O O O Si O Si O Si O O Si Si Si Si O O O O Hf O O O Hf O O O Hf O O Hf O O Hf Hf O O Hf O O O O Hf O O O O Hf Hf O Hf O Hf Hf O Hf O O O Hf O O Hf O O Hf O O O Hf Hf O Hf O O O O Hf Hf O O Hf O O O O O Hf O O O Sn O O O Na Na O Na Na Na O Sn O Na", "tags": "100110001110111100110010000011100110110001111101011010011110000111001100121121222111221122211111122121222221211212221121221121112212211221112221111111111111111", "positions_angstrom": [[7.689, 9.351, 12.112], [8.002, 7.991, 5.935], [7.133, 3.147, 7.306], [7.964, 6.44, 9.287], [0.982, 6.304, 10.453], [8.863, 3.274, 5.398], [6.727, 7.056, 5.549], [1.797, 2.548, 8.385], [9.456, 7.502, 12.672], [3.779, 10.404, 15.755], [2.873, 7.997, 9.558], [3.029, 1.208, 6.471], [9.502, 3.658, 12.581], [4.001, 10.259, 11.855], [8.173, 2.993, 13.305], [0.901, 0.338, 11.323], [7.755, 9.486, 5.274], [6.931, 1.698, 5.05], [4.667, 4.702, 11.053], [5.831, 6.965, 15.898], [6.109, 5.636, 7.682], [7.339, 0.576, 7.41], [9.319, 1.309, 17.436], [2.779, 5.827, 8.287], [5.842, 5.8, 6.094], [6.678, 1.872, 8.177], [9.803, 2.257, 7.854], [6.895, 0.259, 5.851], [4.283, 8.711, 9.271], [10.49, 9.669, 11.892], [3.07, 3.814, 13.388], [10.271, 7.116, 8.067], [10.006, 3.238, 6.536], [0.933, 0.94, 15.177], [4.962, 3.229, 10.446], [5.298, 10.439, 5.853], [4.425, 4.359, 12.625], [5.991, 2.12, 11.06], [10.113, 4.796, 6.982], [2.876, 5.554, 6.687], [8.895, 7.682, 8.725], [6.933, 1.762, 9.766], [5.075, 1.029, 11.866], [4.713, 9.388, 10.675], [9.101, 8.794, 11.695], [7.079, 2.605, 12.157], [8.03, 8.326, 7.52], [3.442, 5.644, 10.691], [1.516, 6.285, 6.102], [4.033, 9.401, 13.208], [0.399, 3.143, 11.914], [4.183, 9.732, 8.019], [5.979, 5.569, 10.55], [0.881, 2.665, 5.886], [4.234, 6.1, 5.964], [9.173, 8.517, 10.053], [0.597, 1.606, 12.283], [0.453, 0.747, 9.799], [2.357, 6.442, 9.733], [3.01, 3.944, 6.494], [10.464, 6.344, 6.643], [6.355, 4.455, 5.279], [4.367, 0.51, 7.057], [1.725, 3.944, 12.417], [0.144, 3.291, 10.296], [6.349, 6.314, 9.125], [2.219, 2.569, 6.805], [7.271, 3.165, 5.694], [0.386, 2.2, 9.092], [5.52, 7.687, 9.038], [9.401, 7.14, 5.636], [5.075, 1.674, 7.959], [7.468, 2.476, 19.349], [9.298, 10.322, 22.523], [8.492, 1.625, 14.128], [1.742, 3.474, 16.68], [5.798, 8.858, 21.129], [9.155, 3.057, 18.381], [2.298, 1.081, 20.942], [2.299, 3.606, 21.131], [7.549, 1.115, 22.898], [7.493, 4.573, 16.163], [2.869, 4.882, 14.574], [2.266, 6.186, 16.624], [7.547, 7.74, 21.419], [4.047, 6.366, 22.89], [7.672, 7.857, 19.26], [2.681, 1.511, 15.794], [2.299, 10.323, 22.524], [4.049, 9.174, 22.95], [9.296, 1.075, 20.94], [5.827, 1.692, 18.354], [6.871, 10.489, 18.242], [7.498, 4.06, 14.272], [4.464, 10.407, 18.752], [9.412, 3.83, 16.453], [0.487, 5.145, 16.247], [4.049, 1.116, 22.894], [2.299, 8.856, 21.132], [9.068, 9.418, 15.257], [5.799, 6.332, 20.937], [3.617, 4.628, 16.427], [4.048, 2.491, 21.423], [9.298, 3.601, 21.134], [5.798, 5.075, 22.519], [7.545, 3.925, 22.949], [4.047, 7.742, 21.421], [2.362, 2.961, 18.633], [7.547, 9.174, 22.946], [9.924, 7.692, 14.674], [6.747, 2.93, 16.991], [0.55, 3.922, 22.949], [4.076, 2.674, 16.919], [5.799, 10.324, 22.523], [9.3, 8.853, 21.131], [0.546, 6.364, 22.899], [2.637, 9.84, 18.843], [3.911, 7.852, 19.327], [9.302, 6.325, 20.938], [2.216, 6.696, 18.58], [2.293, 6.33, 20.94], [4.049, 3.925, 22.949], [2.424, 8.585, 17.363], [9.338, 6.62, 18.668], [0.548, 7.736, 21.424], [3.293, 4.873, 18.504], [5.886, 8.882, 18.78], [2.102, 1.01, 17.916], [0.549, 9.172, 22.95], [7.548, 6.366, 22.89], [8.139, 5.036, 18.287], [2.298, 5.074, 22.522], [7.547, 2.488, 21.424], [0.587, 7.834, 19.294], [5.749, 8.054, 17.056], [0.549, 2.488, 21.423], [5.798, 3.608, 21.128], [3.247, 2.366, 14.043], [5.486, 5.449, 16.572], [0.452, 2.72, 19.306], [5.801, 1.082, 20.942], [9.298, 5.073, 22.523], [0.546, 1.113, 22.894], [0.479, 5.353, 18.45], [9.798, 6.904, 16.714], [3.146, 8.685, 15.11], [10.487, 5.741, 14.49], [7.306, 6.605, 15.378], [4.635, 7.339, 14.859], [6.755, 0.193, 13.549], [9.447, 5.658, 10.978], [2.505, 0.132, 11.367], [1.416, 6.41, 12.683], [5.778, 4.962, 19.138], [8.968, 10.214, 19.078], [1.36, 8.185, 14.477], [9.565, 0.766, 15.57], [4.182, 2.486, 19.392], [5.898, 7.936, 12.409]]}, "structure_after_r2SCAN": {"cell_angstrom": [10.5, 10.5, 28.0], "elements": "O Si O O O O O O O O O O O Si Si Si O O Si Si O O O O Si Si O Si Si O Si O Si O O O O Si O Si Si O O O Si O O O O O Si O O O O O O O Si O Si O Si O O Si Si Si Si O O O O Hf O O O Hf O O O Hf O O Hf O O Hf Hf O O Hf O O O O Hf O O O O Hf Hf O Hf O Hf Hf O Hf O O O Hf O O Hf O O Hf O O O Hf Hf O Hf O O O O Hf Hf O O Hf O O O O O Hf O O O Sn O O O Na Na O Na Na Na O Sn O Na", "tags": "100110001110111100110010000011100110110001111101011010011110000111001100121121222111221122211111122121222221211212221121221121112212211221112221111111111111111", "positions_angstrom": [[7.724, 9.798, 11.931], [8.002, 7.991, 5.935], [7.133, 3.147, 7.306], [7.985, 6.459, 9.3], [0.995, 6.4, 10.462], [8.863, 3.274, 5.398], [6.727, 7.056, 5.549], [1.797, 2.548, 8.385], [9.269, 7.8, 12.612], [4.022, 10.773, 15.493], [2.89, 8.039, 9.539], [3.029, 1.208, 6.471], [9.56, 3.907, 12.445], [4.045, 10.385, 11.82], [8.23, 3.321, 13.216], [0.942, 0.502, 11.337], [7.755, 9.486, 5.274], [6.931, 1.698, 5.05], [4.707, 4.827, 11.05], [6.174, 7.449, 15.755], [6.109, 5.636, 7.682], [7.339, 0.576, 7.41], [9.713, 1.862, 17.29], [2.779, 5.827, 8.287], [5.842, 5.8, 6.094], [6.678, 1.872, 8.177], [9.803, 2.257, 7.854], [6.895, 0.259, 5.851], [4.303, 8.744, 9.275], [10.535, 9.811, 11.876], [3.08, 4.155, 13.304], [10.271, 7.116, 8.067], [10.006, 3.238, 6.536], [1.208, 1.372, 15.124], [4.921, 3.307, 10.538], [5.298, 10.439, 5.853], [4.489, 4.703, 12.649], [6.022, 2.23, 11.086], [10.113, 4.796, 6.982], [2.876, 5.554, 6.687], [8.895, 7.682, 8.725], [6.927, 1.869, 9.769], [5.15, 1.114, 11.892], [4.725, 9.508, 10.629], [9.077, 9.067, 11.591], [7.093, 2.807, 12.161], [8.03, 8.326, 7.52], [3.48, 5.735, 10.638], [1.516, 6.285, 6.102], [4.059, 9.462, 13.122], [0.451, 3.337, 11.818], [4.183, 9.732, 8.019], [6.036, 5.603, 10.519], [0.881, 2.665, 5.886], [4.234, 6.1, 5.964], [9.169, 8.609, 9.997], [0.617, 1.802, 12.254], [0.45, 0.822, 9.816], [2.357, 6.494, 9.71], [3.01, 3.944, 6.494], [10.464, 6.344, 6.643], [6.355, 4.455, 5.279], [4.367, 0.51, 7.057], [1.765, 4.157, 12.313], [0.185, 3.4, 10.212], [6.374, 6.346, 9.104], [2.219, 2.569, 6.805], [7.271, 3.165, 5.694], [0.383, 2.25, 9.078], [5.547, 7.722, 9.059], [9.401, 7.14, 5.636], [5.075, 1.674, 7.959], [7.89, 3.08, 19.144], [9.749, 10.974, 22.305], [8.598, 2.048, 14.146], [2.123, 4.034, 16.567], [6.248, 9.51, 20.911], [9.586, 3.625, 18.188], [2.749, 1.733, 20.725], [2.75, 4.258, 20.913], [7.999, 1.767, 22.68], [7.92, 5.111, 15.939], [2.795, 5.271, 14.448], [2.673, 6.791, 16.376], [7.998, 8.392, 21.201], [4.497, 7.018, 22.672], [8.116, 8.493, 19.043], [2.998, 1.901, 15.696], [2.749, 10.975, 22.306], [4.5, 9.826, 22.732], [9.747, 1.728, 20.722], [6.259, 2.294, 18.153], [7.281, 11.081, 17.978], [7.644, 4.527, 14.079], [4.878, 11.004, 18.567], [9.827, 4.391, 16.273], [0.914, 5.689, 15.964], [4.499, 1.768, 22.676], [2.749, 9.508, 20.914], [9.206, 9.907, 15.113], [6.25, 6.984, 20.72], [4.002, 5.175, 16.179], [4.499, 3.143, 21.206], [9.749, 4.253, 20.916], [6.249, 5.727, 22.302], [7.996, 4.578, 22.731], [4.497, 8.394, 21.203], [2.791, 3.542, 18.437], [7.998, 9.826, 22.728], [9.983, 8.123, 14.526], [7.171, 3.506, 16.789], [1.0, 4.575, 22.731], [4.442, 3.217, 16.648], [6.25, 10.976, 22.305], [9.75, 9.505, 20.913], [0.996, 7.016, 22.681], [3.065, 10.387, 18.7], [4.337, 8.486, 19.108], [9.752, 6.977, 20.72], [2.609, 7.268, 18.361], [2.743, 6.982, 20.722], [4.499, 4.577, 22.731], [2.765, 9.13, 17.191], [9.747, 7.195, 18.47], [0.998, 8.388, 21.206], [3.719, 5.466, 18.221], [6.315, 9.484, 18.547], [2.525, 1.56, 17.789], [0.999, 9.824, 22.733], [7.998, 7.019, 22.672], [8.58, 5.607, 18.128], [2.748, 5.726, 22.304], [7.998, 3.14, 21.206], [1.028, 8.472, 19.098], [6.164, 8.618, 16.836], [0.999, 3.14, 21.205], [6.249, 4.26, 20.911], [3.385, 2.73, 13.922], [5.922, 5.944, 16.463], [0.889, 3.345, 19.108], [6.251, 1.734, 20.724], [9.749, 5.725, 22.305], [0.997, 1.765, 22.677], [0.924, 5.99, 18.225], [10.132, 7.415, 16.507], [3.28, 8.994, 15.05], [10.594, 6.176, 14.283], [7.646, 7.154, 15.154], [4.843, 7.633, 14.841], [6.972, 0.454, 13.646], [9.448, 5.968, 11.219], [2.547, 0.312, 11.375], [1.617, 6.797, 12.617], [6.206, 5.561, 18.907], [9.388, 10.787, 18.894], [1.456, 8.605, 14.388], [9.832, 1.207, 15.452], [4.651, 3.142, 19.166], [6.067, 8.218, 12.309]]}, "run_times": ["melt and quench of 2 cells with the learned potential PET-MAD, 64 runs (159 atoms): 3,221 to 5,228 s each on 4 vCPUs (AMD EPYC, Intel Xeon).", "r²SCAN relaxation, 124 runs (159 atoms): 97 to 925 s each on 16 vCPUs (AMD EPYC, Intel Xeon).", "HSE06 single point, 4 runs (159 atoms): 355 to 766 s each on 16 vCPUs (AMD EPYC, Intel Xeon)."]}